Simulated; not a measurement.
{"formula": "La4AsSe3", "space_group": "Pm-3m", "property": "plasma frequency and Fermi velocity", "method": {"name": "r²SCAN+rVV10", "program": "The DFT code and BoltzTraP2 26.3.1", "known_error": "In our tests on 28 metals, its plasma frequencies missed the measured ones by 13% in the median and were mostly too high, most of all in the magnets Fe and FeSn, at 1.7 and 2.6 times the measured."}, "notes": ["BoltzTraP2 interpolated the bands from 110 irreducible k-points. The sums over the Fermi surface are at 300 K, without spin–orbit coupling. The plasma frequency is Drude's, unscreened. All electrons are taken to have one mean free path λ, which isn't calculated. Correlations that make electrons heavier are left out."], "values": {"plasma_frequency_eV": 4.64, "rms_fermi_velocity_1e5_m_per_s": 7.05, "resistivity_times_mean_free_path_1e-16_ohm_m2": 16.3}, "structure": {"cell": {"a": 6.102}, "sites": [["La", "1a", 0, 0, 0], ["La", "3c", 0, 0.5, 0.5], ["As", "1b", 0.5, 0.5, 0.5], ["Se", "3d", 0.5, 0, 0]], "relaxed_in": "r²SCAN+rVV10", "starting_structure": "a calculated one from the Alexandria database"}, "ground_state": {"method": "r²SCAN+rVV10", "program": "dft", "energy_above_hull_meV_per_atom": 0, "magnetic_order": "none"}, "notes_on_the_results": {"notes": ["On their own k-mesh, these sums have 0.47 states per eV and atom at the Fermi level."]}, "run_times": {"this_property": ["r²SCAN+rVV10 single point with band energies, 2 runs (8 atoms, 256 k-points): 17 s (bands at 28 k-points) and 24 s (bands at 56 k-points) on 4 vCPUs (Intel Xeon).", "r²SCAN+rVV10 single point with band energies, 3 runs (8 atoms, 256 k-points): from 5 s (bands at 110 k-points) to 15 s (bands at 320 k-points) on 16 vCPUs, summing to 29 s.", "BoltzTraP2, band interpolation and Boltzmann transport, 3 runs (8 atoms, 6 bands): from 4 s (110 irreducible k-points) to 5 s (56 irreducible k-points) on 4 vCPUs (AMD EPYC), summing to 14 s.", "Together these used 11 vCPU-minutes."]}}